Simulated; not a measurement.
{"material": "amorphous Sb₅₄Se₄₆", "nominal_atomic_percent": {"Sb": 54.0, "Se": 46.0}, "how_its_cells_were_made": "A learned potential (a NEP) cooled 6 melts of about 100 atoms (starting temperature 1200 K) at 0.7 K/ps, under 0.3 GPa, and another, PET-MAD, annealed them. VASP, in r²SCAN+rVV10 without spin, then relaxed each glass's atoms and volume at 0 K. The melts were cooled under a load, which was chosen to bring six trial glasses near their measured densities. So fast a quench leaves more disorder than a real glass has, and the composition may really crystallise or unmix.", "cell": "Number 3 of 6. One cell's values scatter about the glass's.", "atoms_in_the_cell": {"Sb": 54, "Se": 46}, "structure": {"method": "A learned potential's quench, last relaxed in r²SCAN+rVV10 by our DFT code.", "cubic_cell_side_angstrom": 14.452, "positions_angstrom": {"Sb": [[2.93, 4.57, 1.57], [10.83, 4.8, 5.13], [12.89, 8.91, 13.48], [10.25, 5.86, 0.18], [12.83, 5.89, 3.16], [2.56, 8.99, 9.01], [9.88, 14.1, 6.46], [7.35, 12.2, 0.83], [4.41, 8.46, 1.02], [11.74, 11.06, 9.75], [5.8, 7.53, 6.32], [9.04, 0.31, 10.08], [9.02, 7.63, 10.65], [14.07, 9.63, 10.98], [6.75, 6.79, 1.18], [12.9, 0.22, 8.56], [9.65, 10.43, 1.19], [6.72, 4.82, 4.18], [6.0, 10.83, 3.07], [4.31, 6.76, 8.7], [10.46, 2.24, 2.14], [1.8, 13.76, 6.77], [13.14, 1.74, 13.63], [14.26, 8.96, 7.13], [11.66, 11.5, 13.78], [10.25, 8.29, 8.05], [10.41, 1.82, 12.42], [10.92, 4.03, 10.61], [13.5, 0.25, 3.97], [2.98, 7.57, 13.08], [0.87, 10.1, 0.08], [9.1, 10.5, 5.13], [12.8, 7.29, 9.02], [6.79, 9.86, 7.71], [1.56, 0.81, 10.99], [0.86, 6.6, 5.78], [3.28, 0.34, 1.84], [3.66, 9.92, 11.51], [7.0, 1.34, 0.86], [4.06, 14.23, 12.22], [7.09, 11.66, 11.35], [0.7, 1.77, 2.08], [8.09, 3.44, 6.43], [13.27, 5.09, 7.24], [0.18, 4.55, 12.87], [3.79, 3.97, 10.91], [4.47, 1.92, 5.48], [4.04, 10.8, 7.34], [13.07, 10.12, 3.21], [0.83, 3.85, 8.94], [6.54, 4.11, 8.75], [6.35, 1.26, 9.22], [5.32, 6.16, 12.07], [2.37, 11.02, 3.55]], "Se": [[11.88, 13.46, 10.7], [9.09, 4.86, 3.09], [11.37, 7.64, 1.92], [11.55, 6.06, 12.24], [0.28, 1.3, 6.06], [8.68, 12.72, 8.39], [0.15, 11.77, 4.73], [7.71, 8.86, 3.62], [1.22, 5.85, 10.67], [5.69, 4.84, 14.24], [12.15, 12.87, 6.74], [8.42, 7.79, 13.9], [3.74, 6.66, 2.88], [13.78, 12.03, 0.97], [12.41, 8.47, 5.27], [8.48, 0.21, 2.53], [1.04, 8.9, 2.68], [11.62, 2.03, 4.57], [8.78, 3.08, 14.06], [11.95, 0.29, 1.02], [5.68, 2.9, 2.71], [0.84, 5.91, 0.59], [0.29, 14.2, 13.0], [10.54, 11.79, 3.31], [3.93, 14.12, 4.27], [10.07, 10.18, 11.53], [8.18, 4.92, 10.6], [10.5, 1.7, 7.98], [13.39, 2.66, 10.55], [6.11, 10.6, 13.56], [0.82, 13.17, 9.15], [2.35, 2.98, 12.94], [1.47, 11.33, 11.99], [12.38, 4.09, 1.28], [1.71, 3.53, 3.7], [3.52, 0.96, 7.78], [4.91, 12.91, 10.22], [8.06, 13.71, 12.5], [6.57, 8.53, 9.97], [9.12, 6.58, 6.46], [7.05, 12.12, 5.11], [2.73, 5.26, 7.14], [5.54, 2.0, 11.74], [2.86, 12.32, 1.2], [6.91, 1.11, 6.18], [3.75, 8.97, 5.48]]}}, "density": {"method": "The volume that VASP's r²SCAN+rVV10 gave after the learned potential's quench.", "known_error": "It was about 4% under the measured density in 32 chalcogenide glasses and films.", "g_per_cm3": 5.62}, "thermal_conductivity": {"method": "Calculated by the harmonic theory of Allen and Feldman, in r²SCAN+rVV10 without spin, by our plane-wave PAW DFT code. That relaxed the cell's atoms again at its volume, to 0.003 eV/Å, and found its force constants by perturbation theory, at 300 eV and Γ. They were interpolated to 4×4×4 wavevectors, with the long-ranged forces of the Born charges. A mode's diffusivity sums its couplings to the others by the heat flux, and we gave that sum's delta function a Gaussian's standard deviation of 0.32 meV, which is four spacings of the lower half of the modes. The modes have Bose–Einstein statistics, and the structure is frozen at every temperature. Anharmonicity, the long free paths of sound waves, any electrons' heat and a film's interfaces are left out.", "known_error": "It usually reads low, and it failed its check on changes. For about 35 chalcogenide glasses and films at room temperature, it gave a median of about 0.75 of the measured value, and 0.6 to 1.15 for eight in ten. Most bulk selenides read about 0.7, as did Ge₂Sb₂Te₅, the best-measured film, while one laboratory's films and two Te-rich glasses mostly read high. It followed the changes among bulk Ge–Ga–Se glasses, but among like tellurides it did worse than assuming none. Other temperatures are unchecked, and many such glasses soften or crystallise below 600 K.", "at_300_k_w_per_m_k": 0.188, "along_x_y_and_z_at_300_k_w_per_m_k": [0.199, 0.169, 0.197], "by_temperature_w_per_m_k": {"100 K": 0.172, "150 K": 0.182, "200 K": 0.185, "250 K": 0.187, "300 K": 0.188, "400 K": 0.19, "500 K": 0.19, "600 K": 0.19}}, "dielectric_response": {"method": "Perturbation theory in r²SCAN+rVV10 by our DFT code, on one shifted k-point, with the ions' part from the harmonic modes at Γ. One soft mode can dominate that part in a cell.", "known_error": "These weren't checked against measurements, and defect levels in a quenched cell's gap can inflate them. In 99 chalcogenide cells the electronic constant was a median 6% above that of a method in VASP, and the static one 9%. In this cell, the program warned that the k-points may be too few for this response.", "electronic_dielectric_constant": 18.2, "static_dielectric_constant": 47.0, "mean_born_charges_e": {"Sb": 2.21, "Se": -2.6}}, "run_times": ["r²SCAN+rVV10 relaxation, perturbation theory with a field and Allen–Feldman sums in our DFT code (100 atoms): 1,138 s on 16 vCPUs (AMD EPYC)."]}